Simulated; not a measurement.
{"formula": "CaH2Cl6", "space_group": "C2/c", "property": "spin–orbit splittings at the band edges", "method": {"name": "r²SCAN with spin–orbit coupling", "program": "dft", "known_error": "In our tests on 11 semiconductors with no atom heavier than tellurium, r²SCAN's split-off energies were typically 5% under the measured ones (in Carrier and Wei, arXiv:cond-mat/0403409), while its gaps are usually too narrow, and its spin splittings have had only one test against measurement (Sakano et al., arXiv:1205.3005)."}, "notes": ["The bands, and so the gap, were made self-consistent with spin–orbit coupling, with no atom moved.", "The crystal has an inversion, which with time reversal keeps every level twofold, so no band's spins are split.", "Coordinates of k are in the reciprocal axes of the conventional cell.", "The remaining notes are on the crystal's structure and ground state.", "The gap of a halide in r²SCAN+rVV10 is typically 25 to 35% too narrow, by our tests."], "caution": "The crystal's structure or ground state is in some doubt; see the notes after the results.", "structure": {"cell": {"a": 10.31, "b": 11.773, "c": 7.662, "beta": 104.02}, "sites": [["Ca", "4e", 0, 0.0571, 0.25], ["H", "8f", 0.2272, 0.2881, 0.2576], ["Cl", "8f", 0.0902, 0.4784, 0.481], ["Cl", "8f", 0.1387, 0.0912, 0.5942], ["Cl", "8f", 0.1393, 0.2339, 0.132]], "relaxed_in": "r²SCAN+rVV10", "starting_structure": "a calculated one from the Alexandria database"}, "values": {"r²SCAN_gap_without_the_coupling_eV": 3.42, "r²SCAN_gap_with_the_coupling_eV": 3.39, "valence_top_at": "near k = (0.5, 0, 0.17)", "conduction_bottom_at": "near k = (0, 0.33, 0)", "valence_spin_splitting_meV": 0, "valence_spin_splitting_coefficient_α_eV_Å": 0, "conduction_spin_splitting_meV": 0, "conduction_spin_splitting_coefficient_α_eV_Å": 0}, "ground_state": {"method": "r²SCAN+rVV10", "program": "dft", "energy_above_hull_meV_per_atom": 54, "magnetic_order": "none"}, "notes_on_the_results": {"notes": ["Without the coupling, neither edge is a threefold level that lies clear of the other bands, so no split-off energy is given.", "The remaining notes are on the crystal's structure and ground state.", "The crystal's relaxation moved far from the starting structure."]}, "run_times": {"this_property": ["r²SCAN single point (18 atoms, 24 k-points): 14 s on 4 vCPUs (Intel Xeon).", "r²SCAN single point (18 atoms, 96 k-points): 8 s on 16 vCPUs (Intel Xeon).", "r²SCAN single point with band energies, 2 runs (18 atoms, 24 k-points): 4 s (bands at 29 k-points) and 8 s (bands at 44 k-points) on 16 vCPUs.", "r²SCAN+SOC single point with band energies (18 atoms, 24 k-points, with a search for the band edges over many further k-points): 23 s on 16 vCPUs (Intel Xeon).", "Together these used 12 vCPU-minutes."]}}